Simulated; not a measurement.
{"formula": "Y5Sc4Pd4", "space_group": "I4/m", "property": "Bader charges", "method": {"name": "r²SCAN, with Bader's analysis of the density", "program": "our DFT code", "known_error": "In our tests on over 100 crystals, our DFT code's and VASP's mean charges of an element differed by 0.01 e in the median, and by about 0.3 e at most, in perchlorates, where our DFT code's match a calculation with all the electrons."}, "notes": ["Sites are numbered by element in the order of the structure's list, and are given only where an element's atoms differ by 0.05 e or more.", "A range is over the atoms of one site, which the magnetic order or its distortion makes unlike.", "A Bader charge is not an oxidation state: in a salt it's usually smaller, and in an alloy it also counts how the atoms share the space.", "Our own script averages the atoms' charges, and gives any maximum of the density on a bond between two like atoms of a non-metal or metalloid to those atoms.", "Electrons between the atoms, as in an electride, count as an atom's unless the density has a maximum there."], "caution": "The crystal's structure or ground state is in some doubt; see the notes after the results.", "values": {"mean_charges_e": {"Y": 1.36, "Sc": 0.86, "Pd": -2.56}, "charges_of_unlike_sites_e": {"Y1": 1.03, "Y2": 1.44, "Sc": {"from": 0.84, "to": 0.89}}, "mean_basin_volumes_Å3": {"Y": 19.8, "Sc": 18.0, "Pd": 35.8}}, "structure": {"cell": {"a": 13.014, "c": 3.708}, "sites": [["Y", "2a", 0, 0, 0], ["Y", "8h", 0.3021, 0.3671, 0], ["Sc", "8h", 0.1227, 0.5742, 0], ["Pd", "8h", 0.0446, 0.2335, 0]], "relaxed_in": "r²SCAN", "starting_structure": "a calculated one from the Alexandria database"}, "ground_state": {"method": "r²SCAN", "program": "our DFT code", "energy_above_hull_meV_per_atom": 57, "magnetic_order": "antiferromagnetic"}, "notes_on_the_results": {"notes": ["The remaining notes are on the crystal's structure and ground state.", "DFT often gives a metal weak moments that the real one lacks, so this one's may not be real.", "In its magnetic order, a distortion shifts atoms by up to 0.04 Å, which is averaged out in the structure that is given."]}, "run_times": {"this_property": ["Our DFT code, r²SCAN single point with Bader charges (13 atoms, 320 k-points, spin-polarised): 26 min on 16 vCPUs (AMD EPYC)."]}}